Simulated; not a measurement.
{"series": "Core levels after a step on several surfaces: first Sn(iPr)(NMe₂)₃ binds at X–H and loses NMe₂ as HNMe₂; and in this step H₂O replaces the grafted group's NMe₂ with OH, releasing HNMe₂", "what_changes": "the surface", "about": "These values are gathered from the members' own records, and the series may have further members that aren't given here. A pair of members is compared in the methods that have both. The methods disagree on it if two put it in opposite orders, each by more than any stated margin, and it's otherwise too close to tell if one is within that margin. Signs are counted likewise. A percentage is null where the mean size is within the margin. Agreement between methods doesn't show that they're right.", "quantities": [{"quantity": "Sn 3d5/2 binding energy from the clean face's vacuum level, in eV", "methods_and_checks": ["Plane-wave PAW DFT in VASP 6.6.1, as the difference of total energies with and without a core hole, corrected on a surface for the hole's periodic images. Each functional takes the same structure, which r²SCAN+rVV10 in our DFT code relaxed, mostly from a learned potential's proposal. Each element's binding energies are tied to one measured line, so the functionals' agreement on their size shows little, and it's their changes between members that test them. The runs have a frozen core, and on our test molecules r²SCAN's 2p shifts of Al, Si, P and S were on average 6 to 7% larger than all-electron PySCF's, by up to 0.6 eV, and some metals' were off by as large a share or more. A small shift whose initial- and final-state parts nearly cancel can be off by a larger one. A member with unlike atoms of an element gives the sort that its note names. Unless the quantity names an element, that atom can be of another element from one member to the next, as the one that binds comes first. Outside metals each face has its own zero, its vacuum level, so a change of binding energy between faces includes that of their potentials, and spectra wouldn't show it as it stands. Members can differ in their site and coverage, and their own records have the known errors."], "members": [{"member": "amorphous InGaZnO₄ with 6.9 OH per nm²", "note": "3d5/2 of Sn in C5H14NOSn, bonded to O, C and N, and to 2 O of the surface; its sort is unchecked against measurements", "r²SCAN": 491.13, "HSE06": 491.27, "PBEsol": 490.9}, {"member": "hydroxylated wurtzite ZnO(0001), with 5.6 bridging OH per nm²", "note": "3d5/2 of Sn in C5H14NOSn, bonded to O, C and N, and to 2 O of the surface; its own record has a doubt; its sort is unchecked against measurements", "r²SCAN": 489.25, "HSE06": 489.31, "PBEsol": 489.13}], "agreement": {"margin": 0.1, "all methods": {"on_each_member's_sign": {"agree": 2, "disagree": 0}, "on_each_pair's_order": {"agree": 1, "disagree": 0}}, "HSE06 against r²SCAN": {"on_each_member's_sign": {"agree": 2, "disagree": 0}, "on_each_pair's_order": {"agree": 1, "disagree": 0}, "mean_difference": 0.1, "mean_absolute_difference_as_percent_of_the_mean_size": 0.0, "mean_absolute_difference_in_changes_between_members_as_percent_of_their_mean_size": 4.3}, "PBEsol against r²SCAN": {"on_each_member's_sign": {"agree": 2, "disagree": 0}, "on_each_pair's_order": {"agree": 1, "disagree": 0}, "mean_difference": -0.175, "mean_absolute_difference_as_percent_of_the_mean_size": 0.0, "mean_absolute_difference_in_changes_between_members_as_percent_of_their_mean_size": 5.9}}}, {"quantity": "N 1s binding energy from the clean face's vacuum level, in eV", "methods_and_checks": ["Plane-wave PAW DFT in VASP 6.6.1, as the difference of total energies with and without a core hole, corrected on a surface for the hole's periodic images. Each functional takes the same structure, which r²SCAN+rVV10 in our DFT code relaxed, mostly from a learned potential's proposal. Each element's binding energies are tied to one measured line, so the functionals' agreement on their size shows little, and it's their changes between members that test them. The runs have a frozen core, and on our test molecules r²SCAN's 2p shifts of Al, Si, P and S were on average 6 to 7% larger than all-electron PySCF's, by up to 0.6 eV, and some metals' were off by as large a share or more. A small shift whose initial- and final-state parts nearly cancel can be off by a larger one. A member with unlike atoms of an element gives the sort that its note names. Unless the quantity names an element, that atom can be of another element from one member to the next, as the one that binds comes first. Outside metals each face has its own zero, its vacuum level, so a change of binding energy between faces includes that of their potentials, and spectra wouldn't show it as it stands. Members can differ in their site and coverage, and their own records have the known errors."], "members": [{"member": "amorphous InGaZnO₄ with 6.9 OH per nm²", "note": "1s of N in C5H14NOSn, bonded to 2 C and Sn, and to Ga of the surface; its sort is unchecked against measurements", "r²SCAN": 403.73, "HSE06": 403.85, "PBEsol": 403.84}, {"member": "hydroxylated wurtzite ZnO(0001), with 5.6 bridging OH per nm²", "note": "1s of N in C5H14NOSn, bonded to 2 C and Sn, and to Zn of the surface; its own record has a doubt; its sort is unchecked against measurements", "r²SCAN": 401.43, "HSE06": 401.45, "PBEsol": 401.64}], "agreement": {"margin": 0.1, "all methods": {"on_each_member's_sign": {"agree": 2, "disagree": 0}, "on_each_pair's_order": {"agree": 1, "disagree": 0}}, "HSE06 against r²SCAN": {"on_each_member's_sign": {"agree": 2, "disagree": 0}, "on_each_pair's_order": {"agree": 1, "disagree": 0}, "mean_difference": 0.07, "mean_absolute_difference_as_percent_of_the_mean_size": 0.0, "mean_absolute_difference_in_changes_between_members_as_percent_of_their_mean_size": 4.3}, "PBEsol against r²SCAN": {"on_each_member's_sign": {"agree": 2, "disagree": 0}, "on_each_pair's_order": {"agree": 1, "disagree": 0}, "mean_difference": 0.16, "mean_absolute_difference_as_percent_of_the_mean_size": 0.0, "mean_absolute_difference_in_changes_between_members_as_percent_of_their_mean_size": 4.3}}}, {"quantity": "O 1s binding energy from the clean face's vacuum level, in eV", "methods_and_checks": ["Plane-wave PAW DFT in VASP 6.6.1, as the difference of total energies with and without a core hole, corrected on a surface for the hole's periodic images. Each functional takes the same structure, which r²SCAN+rVV10 in our DFT code relaxed, mostly from a learned potential's proposal. Each element's binding energies are tied to one measured line, so the functionals' agreement on their size shows little, and it's their changes between members that test them. The runs have a frozen core, and on our test molecules r²SCAN's 2p shifts of Al, Si, P and S were on average 6 to 7% larger than all-electron PySCF's, by up to 0.6 eV, and some metals' were off by as large a share or more. A small shift whose initial- and final-state parts nearly cancel can be off by a larger one. A member with unlike atoms of an element gives the sort that its note names. Unless the quantity names an element, that atom can be of another element from one member to the next, as the one that binds comes first. Outside metals each face has its own zero, its vacuum level, so a change of binding energy between faces includes that of their potentials, and spectra wouldn't show it as it stands. Members can differ in their site and coverage, and their own records have the known errors."], "members": [{"member": "amorphous InGaZnO₄ with 6.9 OH per nm²", "note": "1s of O in C5H14NOSn, bonded to H and Sn; its sort is unchecked against measurements", "r²SCAN": 535.56, "HSE06": 535.58, "PBEsol": 535.52}, {"member": "hydroxylated wurtzite ZnO(0001), with 5.6 bridging OH per nm²", "note": "1s of O in C5H14NOSn, bonded to H and Sn, and to Zn of the surface; its own record has a doubt; its sort is unchecked against measurements", "r²SCAN": 534.49, "HSE06": 534.4, "PBEsol": 534.53}], "agreement": {"margin": 0.1, "all methods": {"on_each_member's_sign": {"agree": 2, "disagree": 0}, "on_each_pair's_order": {"agree": 1, "disagree": 0}}, "HSE06 against r²SCAN": {"on_each_member's_sign": {"agree": 2, "disagree": 0}, "on_each_pair's_order": {"agree": 1, "disagree": 0}, "mean_difference": -0.035, "mean_absolute_difference_as_percent_of_the_mean_size": 0.0, "mean_absolute_difference_in_changes_between_members_as_percent_of_their_mean_size": 10.3}, "PBEsol against r²SCAN": {"on_each_member's_sign": {"agree": 2, "disagree": 0}, "on_each_pair's_order": {"agree": 1, "disagree": 0}, "mean_difference": 0.0, "mean_absolute_difference_as_percent_of_the_mean_size": 0.0, "mean_absolute_difference_in_changes_between_members_as_percent_of_their_mean_size": 7.5}}}, {"quantity": "C 1s binding energy from the clean face's vacuum level, in eV", "methods_and_checks": ["Plane-wave PAW DFT in VASP 6.6.1, as the difference of total energies with and without a core hole, corrected on a surface for the hole's periodic images. Each functional takes the same structure, which r²SCAN+rVV10 in our DFT code relaxed, mostly from a learned potential's proposal. Each element's binding energies are tied to one measured line, so the functionals' agreement on their size shows little, and it's their changes between members that test them. The runs have a frozen core, and on our test molecules r²SCAN's 2p shifts of Al, Si, P and S were on average 6 to 7% larger than all-electron PySCF's, by up to 0.6 eV, and some metals' were off by as large a share or more. A small shift whose initial- and final-state parts nearly cancel can be off by a larger one. A member with unlike atoms of an element gives the sort that its note names. Unless the quantity names an element, that atom can be of another element from one member to the next, as the one that binds comes first. Outside metals each face has its own zero, its vacuum level, so a change of binding energy between faces includes that of their potentials, and spectra wouldn't show it as it stands. Members can differ in their site and coverage, and their own records have the known errors."], "members": [{"member": "amorphous InGaZnO₄ with 6.9 OH per nm²", "note": "1s of C in C5H14NOSn, bonded to 3 H and N; its sort is unchecked against measurements", "r²SCAN": 290.47, "HSE06": 290.54, "PBEsol": 290.39}, {"member": "hydroxylated wurtzite ZnO(0001), with 5.6 bridging OH per nm²", "note": "1s of C in C5H14NOSn, bonded to 3 H and N; its own record has a doubt; its sort is unchecked against measurements", "r²SCAN": 288.63, "HSE06": 288.64, "PBEsol": 288.62}], "agreement": {"margin": 0.1, "all methods": {"on_each_member's_sign": {"agree": 2, "disagree": 0}, "on_each_pair's_order": {"agree": 1, "disagree": 0}}, "HSE06 against r²SCAN": {"on_each_member's_sign": {"agree": 2, "disagree": 0}, "on_each_pair's_order": {"agree": 1, "disagree": 0}, "mean_difference": 0.04, "mean_absolute_difference_as_percent_of_the_mean_size": 0.0, "mean_absolute_difference_in_changes_between_members_as_percent_of_their_mean_size": 3.3}, "PBEsol against r²SCAN": {"on_each_member's_sign": {"agree": 2, "disagree": 0}, "on_each_pair's_order": {"agree": 1, "disagree": 0}, "mean_difference": -0.045, "mean_absolute_difference_as_percent_of_the_mean_size": 0.0, "mean_absolute_difference_in_changes_between_members_as_percent_of_their_mean_size": 3.8}}}, {"quantity": "shift from the substrate's own line, of a surface atom that the species has changed, in eV", "methods_and_checks": ["Plane-wave PAW DFT in VASP 6.6.1, as the difference of total energies with and without a core hole, corrected on a surface for the hole's periodic images. Each functional takes the same structure, which r²SCAN+rVV10 in our DFT code relaxed, mostly from a learned potential's proposal. Each element's binding energies are tied to one measured line, so the functionals' agreement on their size shows little, and it's their changes between members that test them. The runs have a frozen core, and on our test molecules r²SCAN's 2p shifts of Al, Si, P and S were on average 6 to 7% larger than all-electron PySCF's, by up to 0.6 eV, and some metals' were off by as large a share or more. A small shift whose initial- and final-state parts nearly cancel can be off by a larger one. A member with unlike atoms of an element gives the sort that its note names. Unless the quantity names an element, that atom can be of another element from one member to the next, as the one that binds comes first. Outside metals each face has its own zero, its vacuum level, so a change of binding energy between faces includes that of their potentials, and spectra wouldn't show it as it stands. Members can differ in their site and coverage, and their own records have the known errors."], "members": [{"member": "amorphous InGaZnO₄ with 6.9 OH per nm²", "note": "1s of surface O bonded to Zn and Ga, and to Sn of the species; its sort is unchecked against measurements", "r²SCAN": 0.19, "HSE06": 0.19, "PBEsol": 0.23}, {"member": "hydroxylated wurtzite ZnO(0001), with 5.6 bridging OH per nm²", "note": "1s of surface O bonded to Zn, and to Sn of the species; its own record has a doubt; its sort is unchecked against measurements. Its polar slab has a field that, by a PBEsol test of one ending, lowers the top's lines against the substrate's own by roughly 0.2 eV, which can be most of a shift.", "r²SCAN": -1.11, "HSE06": -1.07, "PBEsol": -1.12}], "agreement": {"margin": 0.1, "all methods": {"on_each_member's_sign": {"agree": 2, "disagree": 0}, "on_each_pair's_order": {"agree": 1, "disagree": 0}}, "HSE06 against r²SCAN": {"on_each_member's_sign": {"agree": 2, "disagree": 0}, "on_each_pair's_order": {"agree": 1, "disagree": 0}, "mean_difference": 0.02, "mean_absolute_difference_as_percent_of_the_mean_size": 3.1, "mean_absolute_difference_in_changes_between_members_as_percent_of_their_mean_size": 3.1}, "PBEsol against r²SCAN": {"on_each_member's_sign": {"agree": 2, "disagree": 0}, "on_each_pair's_order": {"agree": 1, "disagree": 0}, "mean_difference": 0.015, "mean_absolute_difference_as_percent_of_the_mean_size": 3.8, "mean_absolute_difference_in_changes_between_members_as_percent_of_their_mean_size": 3.8}}}]}